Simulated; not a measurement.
{"series": "The Au–Ga system: Hall coefficients", "what_changes": "the structure, and the share of Ga where the formulas differ", "about": "These values are gathered from the members' own records, and the series may have further members that aren't given here. A pair of members is compared in the methods that have both. The methods disagree on it if two put it in opposite orders, each by more than any stated margin, and it's otherwise too close to tell if one is within that margin. Signs are counted likewise. A percentage is null where the mean size is within the margin. Agreement between methods doesn't show that they're right.", "quantities": [{"quantity": "the mean weak-field Hall coefficient at 295 K, for equal mean free paths, in 1e-10 m³/C", "methods_and_checks": ["Plane-wave PAW DFT, on perfect crystals at zero pressure, some of which may really be disordered, or stable only at another pressure or temperature. The main method is r²SCAN. Every method takes the main one's 0 K lattice. The transport is semiclassical, and the scattering isn't calculated: all states are assumed to have equal paths. The mean is a third of the Hall tensor's trace, and is negative for electrons. Our Hall coefficients missed their lab check, which was fixed beforehand for equal paths. In 15 nonmagnetic compounds at room temperature, two of them silicides and none an aluminide, the main method's differed from the measured ones by a median 59%, with one sign wrong, and 5 of 14 elements' signs were wrong too. For equal times the compounds' differed by 57%, with no sign wrong. With the phonons' own scattering they differed by 39%, with no sign wrong, in the 14 that gave a value. Most of the measurements are of films or were read off figures, and three doubtful ones were left out. Other studies of three of our worst misses, which we looked for only afterwards, differ from those used by up to tenfold and lie nearer to ours, so these figures may overstate our errors up to twofold."], "members": [{"member": "Au2Ga (Cmc2_1)", "note": "In r²SCAN its bands' parts of the mean Hall coefficient for equal paths nearly cancel, so unequal scattering could change even its sign.", "r²SCAN": 3.66, "PBEsol": 3.64, "LAK": 3.34, "HSE06": 3.1, "r²SCAN with spin–orbit coupling": 2.59}, {"member": "AuGa (Pnma)", "note": "In r²SCAN its bands' parts of the mean Hall coefficient for equal paths nearly cancel, so unequal scattering could change even its sign. In r²SCAN its ρλ differs 2-fold between directions, so a polycrystal's Hall coefficient can lie far from this mean.", "r²SCAN": -0.197, "PBEsol": -0.081, "LAK": -0.199, "HSE06": -0.504, "r²SCAN with spin–orbit coupling": -0.366}, {"member": "AuGa2 (Fm-3m)", "note": "In r²SCAN its bands' parts of the mean Hall coefficient for equal paths nearly cancel, so unequal scattering could change even its sign.", "r²SCAN": 0.193, "PBEsol": 0.134, "LAK": 2.05, "HSE06": 0.178, "r²SCAN with spin–orbit coupling": 0.629}], "agreement": {"margin": 0.05, "all methods": {"on_each_member's_sign": {"agree": 3, "disagree": 0}, "on_each_pair's_order": {"agree": 3, "disagree": 0}}, "PBEsol against r²SCAN": {"on_each_member's_sign": {"agree": 3, "disagree": 0}, "on_each_pair's_order": {"agree": 3, "disagree": 0}, "mean_difference": 0.0123, "mean_absolute_difference_as_percent_of_the_mean_size": 4.8, "mean_absolute_difference_in_changes_between_members_as_percent_of_their_mean_size": 4.5}, "LAK against r²SCAN": {"on_each_member's_sign": {"agree": 3, "disagree": 0}, "on_each_pair's_order": {"agree": 3, "disagree": 0}, "mean_difference": 0.512, "mean_absolute_difference_as_percent_of_the_mean_size": 53.8, "mean_absolute_difference_in_changes_between_members_as_percent_of_their_mean_size": 56.4}, "HSE06 against r²SCAN": {"on_each_member's_sign": {"agree": 3, "disagree": 0}, "on_each_pair's_order": {"agree": 3, "disagree": 0}, "mean_difference": -0.294, "mean_absolute_difference_as_percent_of_the_mean_size": 21.8, "mean_absolute_difference_in_changes_between_members_as_percent_of_their_mean_size": 14.1}, "r²SCAN with spin–orbit coupling against r²SCAN": {"on_each_member's_sign": {"agree": 3, "disagree": 0}, "on_each_pair's_order": {"agree": 3, "disagree": 0}, "mean_difference": -0.268, "mean_absolute_difference_as_percent_of_the_mean_size": 41.4, "mean_absolute_difference_in_changes_between_members_as_percent_of_their_mean_size": 39.0}}}, {"quantity": "the mean weak-field Hall coefficient at 295 K, for equal relaxation times, in 1e-10 m³/C", "methods_and_checks": ["Plane-wave PAW DFT, on perfect crystals at zero pressure, some of which may really be disordered, or stable only at another pressure or temperature. The main method is r²SCAN. Every method takes the main one's 0 K lattice. The transport is semiclassical, and the scattering isn't calculated: all states are assumed to have equal times. The mean is a third of the Hall tensor's trace, and is negative for electrons. Our Hall coefficients missed their lab check, which was fixed beforehand for equal paths. In 15 nonmagnetic compounds at room temperature, two of them silicides and none an aluminide, the main method's differed from the measured ones by a median 59%, with one sign wrong, and 5 of 14 elements' signs were wrong too. For equal times the compounds' differed by 57%, with no sign wrong. With the phonons' own scattering they differed by 39%, with no sign wrong, in the 14 that gave a value. Most of the measurements are of films or were read off figures, and three doubtful ones were left out. Other studies of three of our worst misses, which we looked for only afterwards, differ from those used by up to tenfold and lie nearer to ours, so these figures may overstate our errors up to twofold."], "members": [{"member": "Au2Ga (Cmc2_1)", "note": "In r²SCAN its bands' parts of the mean Hall coefficient for equal paths nearly cancel, so unequal scattering could change even its sign.", "r²SCAN": 0.916, "PBEsol": 1.43, "LAK": 0.364, "HSE06": 0.19, "r²SCAN with spin–orbit coupling": -0.055}, {"member": "AuGa (Pnma)", "note": "In r²SCAN its bands' parts of the mean Hall coefficient for equal paths nearly cancel, so unequal scattering could change even its sign. In r²SCAN its ρλ differs 2-fold between directions, so a polycrystal's Hall coefficient can lie far from this mean.", "r²SCAN": -0.285, "PBEsol": -0.208, "LAK": -0.274, "HSE06": -0.466, "r²SCAN with spin–orbit coupling": -0.393}, {"member": "AuGa2 (Fm-3m)", "note": "In r²SCAN its bands' parts of the mean Hall coefficient for equal paths nearly cancel, so unequal scattering could change even its sign.", "r²SCAN": 1.05, "PBEsol": 0.827, "LAK": 1.57, "HSE06": 1.06, "r²SCAN with spin–orbit coupling": 1.22}], "agreement": {"margin": 0.05, "all methods": {"on_each_member's_sign": {"agree": 2, "disagree": 1}, "on_each_pair's_order": {"agree": 2, "disagree": 1}}, "PBEsol against r²SCAN": {"on_each_member's_sign": {"agree": 3, "disagree": 0}, "on_each_pair's_order": {"agree": 2, "disagree": 1}, "mean_difference": 0.123, "mean_absolute_difference_as_percent_of_the_mean_size": 36.2, "mean_absolute_difference_in_changes_between_members_as_percent_of_their_mean_size": 55.2}, "LAK against r²SCAN": {"on_each_member's_sign": {"agree": 3, "disagree": 0}, "on_each_pair's_order": {"agree": 3, "disagree": 0}, "mean_difference": -0.007, "mean_absolute_difference_as_percent_of_the_mean_size": 48.1, "mean_absolute_difference_in_changes_between_members_as_percent_of_their_mean_size": 80.3}, "HSE06 against r²SCAN": {"on_each_member's_sign": {"agree": 3, "disagree": 0}, "on_each_pair's_order": {"agree": 3, "disagree": 0}, "mean_difference": -0.299, "mean_absolute_difference_as_percent_of_the_mean_size": 40.7, "mean_absolute_difference_in_changes_between_members_as_percent_of_their_mean_size": 55.1}, "r²SCAN with spin–orbit coupling against r²SCAN": {"on_each_member's_sign": {"agree": 2, "disagree": 1}, "on_each_pair's_order": {"agree": 3, "disagree": 0}, "mean_difference": -0.303, "mean_absolute_difference_as_percent_of_the_mean_size": 55.5, "mean_absolute_difference_in_changes_between_members_as_percent_of_their_mean_size": 85.5}}}, {"quantity": "the transverse magnetoresistance at 295 K, in 10 T and for a path of 10 nm, in %", "methods_and_checks": ["Plane-wave PAW DFT, on perfect crystals at zero pressure, some of which may really be disordered, or stable only at another pressure or temperature. The main method is r²SCAN. Every method takes the main one's 0 K lattice. The transport is semiclassical, and the scattering isn't calculated: all states are assumed to have equal paths. It's a mean over three axes at right angles, and has no lab check."], "members": [{"member": "Au2Ga (Cmc2_1)", "r²SCAN": 3.9, "PBEsol": 3.8, "LAK": 4.0, "HSE06": 3.8, "r²SCAN with spin–orbit coupling": 3.9}, {"member": "AuGa (Pnma)", "r²SCAN": 1.9, "PBEsol": 1.9, "LAK": 1.9, "HSE06": 1.9, "r²SCAN with spin–orbit coupling": 1.8}, {"member": "AuGa2 (Fm-3m)", "r²SCAN": 0.89, "PBEsol": 0.73, "LAK": 0.95, "HSE06": 0.96, "r²SCAN with spin–orbit coupling": 0.85}], "agreement": {"margin": 0.01, "all methods": {"on_each_member's_sign": {"agree": 3, "disagree": 0}, "on_each_pair's_order": {"agree": 3, "disagree": 0}}, "PBEsol against r²SCAN": {"on_each_member's_sign": {"agree": 3, "disagree": 0}, "on_each_pair's_order": {"agree": 3, "disagree": 0}, "mean_difference": -0.0867, "mean_absolute_difference_as_percent_of_the_mean_size": 3.9, "mean_absolute_difference_in_changes_between_members_as_percent_of_their_mean_size": 5.3}, "LAK against r²SCAN": {"on_each_member's_sign": {"agree": 3, "disagree": 0}, "on_each_pair's_order": {"agree": 3, "disagree": 0}, "mean_difference": 0.0533, "mean_absolute_difference_as_percent_of_the_mean_size": 2.4, "mean_absolute_difference_in_changes_between_members_as_percent_of_their_mean_size": 3.3}, "HSE06 against r²SCAN": {"on_each_member's_sign": {"agree": 3, "disagree": 0}, "on_each_pair's_order": {"agree": 3, "disagree": 0}, "mean_difference": -0.01, "mean_absolute_difference_as_percent_of_the_mean_size": 2.5, "mean_absolute_difference_in_changes_between_members_as_percent_of_their_mean_size": 5.6}, "r²SCAN with spin–orbit coupling against r²SCAN": {"on_each_member's_sign": {"agree": 3, "disagree": 0}, "on_each_pair's_order": {"agree": 3, "disagree": 0}, "mean_difference": -0.0467, "mean_absolute_difference_as_percent_of_the_mean_size": 2.1, "mean_absolute_difference_in_changes_between_members_as_percent_of_their_mean_size": 3.3}}}, {"quantity": "the mean weak-field Hall coefficient at 295 K, for the phonons' own scattering, in 1e-10 m³/C", "methods_and_checks": ["Plane-wave PAW DFT, on perfect crystals at zero pressure, some of which may really be disordered, or stable only at another pressure or temperature. The main method is r²SCAN. The linearised Boltzmann equation was solved at 295 K, at each functional's own 0 K lattice and without spin–orbit coupling, with harmonic phonons and their couplings from density-functional perturbation theory. It leaves out thermal expansion, anharmonicity, defects and all other scattering. The mean is a third of the Hall tensor's trace, and is negative for electrons. Our Hall coefficients missed their lab check, which was fixed beforehand for equal paths. In 15 nonmagnetic compounds at room temperature, two of them silicides and none an aluminide, the main method's differed from the measured ones by a median 59%, with one sign wrong, and 5 of 14 elements' signs were wrong too. For equal times the compounds' differed by 57%, with no sign wrong. With the phonons' own scattering they differed by 39%, with no sign wrong, in the 14 that gave a value. Most of the measurements are of films or were read off figures, and three doubtful ones were left out. Other studies of three of our worst misses, which we looked for only afterwards, differ from those used by up to tenfold and lie nearer to ours, so these figures may overstate our errors up to twofold."], "members": [{"member": "AuGa (Pnma)", "note": "In r²SCAN its ρλ differs 2-fold between directions, so a polycrystal's Hall coefficient can lie far from this mean. In r²SCAN the program puts the Hall tensor's numerical error at over 5%.", "r²SCAN": -0.169}, {"member": "AuGa2 (Fm-3m)", "r²SCAN": 1.24, "PBEsol": 1.08, "RPBE": 0.761}]}]}